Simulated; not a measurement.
{"formula": "La2Rh3", "space_group": "Cmce", "property": "electric field gradients and quadrupole couplings", "method": {"name": "r²SCAN", "program": "dft", "known_error": "In our tests on 74 crystals, 83 quadrupole couplings of various elements lay typically 10% from the measured ones, and within 25% four times in five, though small ones can be far off."}, "notes": ["The gradients are for atoms at rest. Vzz is the tensor's principal value of largest size. A coupling is the size of eQVzz/h, for the isotope's tabulated quadrupole moment Q (Stone, IAEA, INDC(NDS)-0833, 2021). A site's number counts its element's sites in the structure's order."], "caution": "Some of these results are doubtful; see the notes after them.", "values": {"sites": {"La": {"Vzz_1e21_V_per_m2": -5.66, "asymmetry": 0.81, "Vzz_axis": "at 79° to its shortest bond (to Rh)", "isotope": "139La", "quadrupole_coupling_size_MHz": 28.2, "highest_NQR_line_MHz": 5.62}, "Rh1": {"Vzz_1e21_V_per_m2": -5.86, "asymmetry": 0.3}, "Rh2": {"Vzz_1e21_V_per_m2": -9.86, "asymmetry": 0.56}}}, "structure": {"cell": {"a": 5.607, "b": 9.627, "c": 7.88}, "sites": [["La", "8f", 0, 0.1543, 0.3998], ["Rh", "4a", 0, 0, 0], ["Rh", "8e", 0.25, 0.3915, 0.25]], "relaxed_in": "r²SCAN", "starting_structure": "a calculated one from the Alexandria database"}, "ground_state": {"method": "r²SCAN", "program": "dft", "energy_above_hull_meV_per_atom": 79, "magnetic_order": "none"}, "notes_on_the_results": {"notes": ["At Rh1 and Rh2, a coarser mesh of k-points may change the gradient by up to a quarter, or by 0.04 × 10²¹ V/m² where it is small.", "Where the asymmetry is near 1, Vzz's sign and axis say little."]}, "run_times": {"this_property": ["r²SCAN single point with electric field gradients, 2 runs (10 atoms): 17 s (1,008 k-points) and 27 s (1,920 k-points) on 16 vCPUs (AMD EPYC)."]}}